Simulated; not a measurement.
{"formula": "Pt5Ag3", "space_group": "Amm2", "property": "Bader charges", "method": {"name": "r²SCAN, with Bader's analysis of the density", "program": "our DFT code", "known_error": "In our tests on over 100 crystals, our DFT code's and VASP's mean charges of an element differed by 0.01 e in the median, and by about 0.3 e at most, in perchlorates, where our DFT code's match a calculation with all the electrons."}, "notes": ["Sites are numbered by element in the order of the structure's list, and are given only where an element's atoms differ by 0.05 e or more.", "A Bader charge is not an oxidation state: in a salt it's usually smaller, and in an alloy it also counts how the atoms share the space.", "Our own script averages the atoms' charges, and gives any maximum of the density on a bond between two like atoms of a non-metal or metalloid to those atoms.", "Electrons between the atoms, as in an electride, count as an atom's unless the density has a maximum there.", "The values leave out spin–orbit coupling."], "values": {"mean_charges_e": {"Pt": -0.14, "Ag": 0.24}, "charges_of_unlike_sites_e": {"Pt1": -0.22, "Pt2": -0.12, "Pt3": -0.13, "Ag1": 0.21, "Ag2": 0.26}, "mean_basin_volumes_Å3": {"Pt": 16.7, "Ag": 14.5}}, "structure": {"cell": {"a": 2.778, "b": 16.082, "c": 5.684}, "sites": [["Pt", "2a", 0, 0, 0], ["Pt", "4d", 0, 0.2472, 0.469], ["Pt", "4e", 0.5, 0.1298, 0.218], ["Ag", "2a", 0, 0, 0.4806], ["Ag", "4e", 0.5, 0.1226, 0.7272]], "relaxed_in": "r²SCAN", "starting_structure": "a calculated one from the Alexandria database"}, "ground_state": {"method": "r²SCAN", "program": "our DFT code", "energy_above_hull_meV_per_atom": 26, "magnetic_order": "none"}, "run_times": {"this_property": ["Our DFT code, r²SCAN single point with Bader charges (8 atoms, 648 k-points): 55 s on 4 vCPUs (AMD EPYC)."]}}